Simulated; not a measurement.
{"formula": "GaN", "space_group": "P6_3mc", "property": "point defect", "of": {"defect": "Ge on Ga's site"}, "method": {"name": "HSE06 supercell at one k-point, with the atoms relaxed from where r²SCAN left them after a search in PBEsol, and corrected for its size, with r²SCAN's changes of energy in a larger supercell of 140 atoms", "program": "VASP 6.6.1, with our DFT code for the band gap and the permittivities, and pydefect 0.10.1 for the correction", "known_error": "Twenty donors' levels were 0.13 eV from measured ones on average, but the eight deeper than 0.1 eV were 0.3 off and the worst 1.2; those tests had no larger supercell and no relaxation in the hybrid. This method failed a later check on impurities of many sorts, though it would have passed without the cases in Ge. It missed 11 of 52 measured levels, and we allowed at most a fifth. With each missed one put at a band edge, it was off by 17% of the gap on average, and a guess of mid-gap by 24%. That leaves out 54 more, which it hadn't settled or hadn't been run for. Of the 33 in hosts other than Ge it missed 2, and was off by 9%, against that guess's 24%."}, "notes": ["Charges from +1 to −1 were calculated, in a supercell of 72 atoms whose images lie 9.5 Å apart. There, at one mean-value k-point, away from Γ, VASP relaxed eight defect structures with PBEsol, and then, with r²SCAN, the best at each charge that the defect held. A relaxation stops, often at its first step in the second functional, once it is predicted to gain under 4 meV more in the first or 8 meV in the second, and that gain is counted. One that runs out of steps may have up to 50 meV left. The size correction (after Kumagai and Oba) uses a static permittivity of 9.6 to 10.6 by axis.", "A DX centre isn't ruled out, since the search has missed that deep state of charge −1 in other such donors. Only the nearest neighbours are listed, so longer bonds may be left out.", "The remaining notes are on the crystal's structure and ground state.", "The gap in r²SCAN is typically 20 to 30% too narrow, by our tests."], "caution": "Some of these results are doubtful; see the notes after them.", "values": {"host_band_gap_eV": 3.2, "stable_charges": [1, 0], "further_charges_may_be_stable": true, "transition_levels": [{"charges": "+1/0", "above_valence_band_eV": 3.17, "below_conduction_band_eV": 0.03, "kind": "shallow donor"}]}, "measured": ["Measured on GaN (P63mc): defect level below the conduction band 30 meV (for Ge, donor, Ga site, optical studies)."], "structure": {"cell": {"a": 3.183, "c": 5.183}, "sites": [["Ga", "2b", "1/3", "2/3", 0], ["N", "2b", "1/3", "2/3", 0.3768]], "relaxed_in": "r²SCAN", "starting_structure": "a calculated one from the Materials Project"}, "ground_state": {"method": "r²SCAN", "program": "our DFT code", "energy_above_hull_meV_per_atom": 0, "magnetic_order": "none"}, "notes_on_the_results": {"notes": ["VASP then relaxed the perfect cell and two of the defect's structures in HSE06, on the same lattice. The perfect cell's atoms hardly moved. The valence-band top is the perfect cell's highest level, moved by r²SCAN's step from its k-point to the true top, and the gap of 3.2 eV is HSE06's by our DFT code.", "With r²SCAN, VASP also relaxed the states that are stable or nearly so in a larger supercell, of 140 atoms whose images lie 12.2 Å apart, and corrected them likewise. That changed their energies by −0.03 eV at +1. HSE06 wasn't run in that cell, and its energies at those charges are given the same changes.", "As the Fermi level rises through the gap, the defect's charge goes from +1 to 0. (+1/0) is shallow: no deeper state of its electron was found, and a hydrogen-like model with a calculated band mass of 0.19 free-electron masses binds it by roughly 0.027 eV. No negative state was found to be stable in the gap.", "Counting from the valence-band top, the study from r²SCAN's energies, in the same gap, has (+1/0) shallow, about 0.027 eV from the conduction-band bottom by a hydrogen-like model.", "At a charge of +1, it has 4 N at 1.89 Å, where Ga had 4 N at 1.95 Å.", "In HSE06 some of the charge is in a band at a charge of 0, so that state is left out.", "The defect's own relaxation in HSE06 gained 0.00 eV at +1.", "These further numbers aren't settled. A state at a charge of 0 isn't counted, since some of the charge is in a band. If it is counted, then by HSE06's own states, at +1 and 0, (+1/0) lies 0.69 eV inside the conduction band. The energy of so spread an electron depends on the cell. At its one k-point, the perfect crystal's lowest empty level lies 1.11 eV above the conduction-band bottom, and the electron gains up to 0.16 eV by exchange with itself.", "A shallow level's depth isn't the hybrid's own, since the model takes its mass and permittivity from the study in r²SCAN. HSE06 often makes so wide a gap too narrow, by a few tenths of an eV or, in the widest, by over 2 eV, so levels may lie further from one edge or both than is given, and one just inside the true gap may be missed."]}, "run_times": {"this_property": ["Our DFT code, r²SCAN single point (4 atoms, 245 k-points): 5 s on 4 vCPUs (AMD EPYC).", "Our DFT code, HSE06 single point (4 atoms, 245 k-points): 9 s on 16 vCPUs (AMD EPYC).", "Our DFT code, r²SCAN single point with band energies (4 atoms, 486 k-points, bands at 4 k-points): 3 s on 4 vCPUs (AMD EPYC).", "Our DFT code, r²SCAN DFPT Γ-point phonons, permittivity and Born charges with their ground state (4 atoms, 486 k-points, 486-point k-mesh for the density and further k-points of its own for the field's response): 17 s on 4 vCPUs (AMD EPYC).", "pydefect, finite-size charge corrections, 9 runs: 2 s each on 4 vCPUs (Intel Xeon), summing to 18 s.", "Its runs, timed or not, include those on the perfect crystal, and the semilocal search for the defect's structures."]}}